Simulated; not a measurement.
{"formula": "Ta2NiB3", "space_group": "Fmmm", "property": "optical response and colour of a metal", "method": {"name": "r²SCAN", "program": "dft", "known_error": "In our tests on 21 metals, its reflectance near 633 nm missed the measured one by 4 percentage points in the median, but by 19 to 28 in copper, TiN and AuAl₂, and in an earlier test by 38 in VN."}, "notes": ["The spectrum is that of independent particles, without local fields or spin–orbit coupling. The free electrons' damping isn't calculated, but taken as 0.1 eV. The transitions between bands are smeared by 0.1 eV, and their lifetimes, which would smooth peaks and dips, are left out.", "A reflectance is a flat surface's at normal incidence, and the colour is that of its mirror reflection in daylight. They and ε are means over polarisations. The film is free-standing and has that mean ε, and the sunlight is AM1.5G. The sphere is far smaller than the wavelength, and a value for a range is a mean over photon energy.", "The lowest plasmon is taken as the first energy at which ε₁ rises through zero with an ε₂ under 2, or under 5 if that zero is sharp. The strongest peak of energy loss can lie far higher. Over 8 eV ε₁ often grazes zero, so the plasmon can be many eV wide, and another zero could have counted. Its energy hasn't been tested against measurement."], "values": {"unscreened_plasma_energy_of_free_electrons_eV": 3.27, "least_unscreened_plasma_energy_over_polarisations_eV": 2.98, "polarisation_of_plasmon_and_onset": "along b", "lowest_plasmon_eV": 21.59, "interband_onset_eV": null, "reflectance_percent": {"450 nm": 45, "550 nm": 47, "633 nm": 47, "650 nm": 47}, "permittivity_at_633_nm": {"ε1": 7.0, "ε2": 18}, "interband_ε2": {"0.5 eV": 78, "0.75 eV": 44, "1 eV": 29, "1.25 eV": 21, "1.5 eV": 23, "2 eV": 18, "3 eV": 16, "5 eV": 12}, "colour_CIELAB": {"L*": 74, "a*": 0, "b*": 2, "C*": 2}, "sunlight_absorbed_by_an_opaque_piece_percent": 47, "daylight_through_a_10_nm_film_percent": 25, "width_of_hyperbolic_range_eV": 0.0, "absorption_of_a_small_sphere_in_water_um2_per_um3": {"400 to 700 nm": 12, "700 to 1350 nm": 5.7}, "mean_interband_ε2_from_800_to_2500_nm": 35}, "structure": {"cell": {"a": 6.531, "b": 6.646, "c": 11.293}, "sites": [["Ta", "8f", 0.25, 0.25, 0.25], ["Ta", "8h", 0, 0.2427, 0], ["Ni", "8i", 0, 0, 0.3325], ["B", "8i", 0, 0, 0.1579], ["B", "16n", 0.237, 0, 0.0793]], "relaxed_in": "r²SCAN", "starting_structure": "a calculated one from the Alexandria database"}, "ground_state": {"method": "r²SCAN", "program": "dft", "energy_above_hull_meV_per_atom": 71, "magnetic_order": "none"}, "notes_on_the_results": {"notes": ["The free electrons' plasma energy is 3.27 eV (3.0 along a, 3.6 along b and 3.2 along c). The plasmon is given for light polarised along b, where the crystal conducts best. That polarisation's ε₁ first rises through zero at 1.56 eV, but with an ε₂ of 17 that is too damped to count as a plasmon. The lowest zero that is sharp, or has little loss, is the plasmon at 21.59 eV.", "For light polarised along b, the ε₂ of the transitions between bands is already over 1 at 0.3 eV, the lowest energy that is looked at, so no onset is given. A clear window, in which it stays under 1 just above the plasmon, is looked for only where the plasmon lies under 5 eV.", "At 633 nm, depending on the polarisation, it reflects 47% along a, 43% along b and 51% along c, a contrast of 8 points.", "The absorption of a small sphere of it in water has no strong, clear peak between 0.5 and 5 eV, but rises to 36 μm² per μm³ by 5 eV. The sphere's plasmon needs ε₁ near −3.5 and a small ε₂.", "From 0.50 eV to 1.55 eV, ε₁ is negative for one polarisation and positive for another, and that is the widest of several such stretches. But to count as hyperbolic it has to be larger in size than ε₂ in both, and no such range is 0.05 eV wide. Within that stretch it comes nearest at 1.26 eV, where ε is 8.7 + 20i along a, −8.3 + 20i along b and 9.7 + 25i along c."]}, "run_times": {"this_property": ["r²SCAN single point with independent-particle optics (12 atoms, 512 k-points, 126 bands, k·p interpolation between the k-points): 76 s on 4 vCPUs (AMD EPYC)."]}}